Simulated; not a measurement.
{"formula": "InVTe2O8", "space_group": "P2_1/c", "property": "effective masses", "method": {"name": "r²SCAN+rVV10 without spin–orbit coupling or phonons, as the bare bands' conductivity masses, averaged over each edge's carriers at 300 K", "program": "The DFT code and BoltzTraP2 26.3.1"}, "notes": ["The layers lie in the bc plane.", "A carrier's mass is the harmonic mean over directions.", "The distance to the next band is the least at one k-point, among the states within 0.1 eV of the edge.", "Coordinates of k are in the reciprocal axes of the conventional cell.", "The remaining notes are on the crystal's structure and ground state.", "In our tests on thirteen oxides of pentavalent V, the gap in r²SCAN was from 13% narrower than the measured one to 30% wider, and more often wider."], "caution": "Some of these results are doubtful; see the notes after them.", "structure": {"cell": {"a": 7.831, "b": 5.122, "c": 17.894, "beta": 112.01}, "sites": [["In", "4e", 0.0231, 0.2216, 0.1748], ["V", "4e", 0.2879, 0.2029, 0.4265], ["Te", "4e", 0.2049, 0.6505, 0.0669], ["Te", "4e", 0.3525, 0.7359, 0.2796], ["O", "4e", 0.0323, 0.1096, 0.5678], ["O", "4e", 0.0985, 0.1075, 0.904], ["O", "4e", 0.1173, 0.5639, 0.2516], ["O", "4e", 0.2426, 0.5687, 0.8597], ["O", "4e", 0.274, 0.0302, 0.2143], ["O", "4e", 0.3443, 0.0845, 0.5284], ["O", "4e", 0.3592, 0.5587, 0.176], ["O", "4e", 0.4524, 0.1257, 0.9169]], "relaxed_in": "r²SCAN+rVV10", "starting_structure": "a measured one from the Crystallography Open Database"}, "values": {"electron_mass_mₑ": 3.2, "electron_masses_by_direction_mₑ": {"along a": 1.4, "along b": 5.4, "normal to the ab plane": 33}, "electron_mass_within_layers_mₑ": 6.3, "electron_density_of_states_mass_mₑ": 4.2, "effective_density_of_conduction_states_at_300_K_per_cm3": 2.2e+20, "conduction_bottom_at": "zone-boundary point k = (0.5, 0, 0)", "distance_to_the_next_conduction_band_eV": 0.0, "hole_mass_mₑ": 7.3, "hole_masses_by_direction_mₑ": {"at 3° from a": 5.5, "at 3° from the normal to the ab plane": 7.7, "along b": 10}, "hole_mass_within_layers_mₑ": 8.5, "hole_density_of_states_mass_mₑ": 7.2, "effective_density_of_valence_states_at_300_K_per_cm3": 4.9e+20, "valence_top_at": "near k = (0.41, 0, −0.41)", "distance_to_the_next_valence_band_eV": 0.0}, "ground_state": {"method": "r²SCAN+rVV10", "program": "dft", "energy_above_hull_meV_per_atom": 0, "magnetic_order": "none"}, "notes_on_the_results": {"on_the_method": {"known_error": "We have no test on bands as narrow as its electrons' and holes', whose masses depend strongly on the functional, and whose real carriers often hop as small polarons."}}, "run_times": {"this_property": ["r²SCAN+rVV10 single point with band energies, 7 runs (48 atoms, 18 k-points): from 13 s (bands at 1 k-point) to 2.9 min (bands at 320 k-points) on 16 vCPUs (AMD EPYC), summing to 11 min.", "BoltzTraP2, band interpolation and Boltzmann transport (48 atoms, 12 bands, 485 irreducible k-points): 16 s on 4 vCPUs (AMD EPYC).", "Together these used 3.0 vCPU-hours."]}}